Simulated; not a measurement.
{"formula": "BaHg3Sb", "space_group": "I4mm", "property": "optical response and colour of a metal", "method": {"name": "r²SCAN+rVV10", "program": "dft", "known_error": "In our tests on 21 metals, its reflectance near 633 nm missed the measured one by 4 percentage points in the median, but by 19 to 28 in copper, TiN and AuAl₂, and in an earlier test by 38 in VN."}, "notes": ["The spectrum is that of independent particles, without local fields or spin–orbit coupling. The free electrons' damping isn't calculated, but taken as 0.1 eV. The transitions between bands are smeared by 0.1 eV, and their lifetimes, which would smooth peaks and dips, are left out.", "A reflectance is a flat surface's at normal incidence, and the colour is that of its mirror reflection in daylight. They and ε are means over polarisations. The film is free-standing and has that mean ε, and the sunlight is AM1.5G. The sphere is far smaller than the wavelength, and a value for a range is a mean over photon energy. The dip is the lowest clear local minimum from 390 to 750 nm, and its place is only rough.", "The lowest plasmon is taken as the first energy at which ε₁ rises through zero with an ε₂ under 2, or under 5 if that zero is sharp. The strongest peak of energy loss can lie far higher. Over 8 eV ε₁ often grazes zero, so the plasmon can be many eV wide, and another zero could have counted. Its energy hasn't been tested against measurement."], "values": {"unscreened_plasma_energy_of_free_electrons_eV": 3.5, "least_unscreened_plasma_energy_over_polarisations_eV": 2.8, "polarisation_of_plasmon_and_onset": "across c", "lowest_plasmon_eV": 9.5, "interband_onset_eV": null, "reflectance_percent": {"450 nm": 52, "550 nm": 55, "633 nm": 52, "650 nm": 51}, "permittivity_at_633_nm": {"ε1": 5.0, "ε2": 22}, "dip_in_reflectance": {"wavelength_nm": 410, "reflectance_percent": 48}, "interband_ε2": {"0.5 eV": 5.7, "0.75 eV": 12, "1 eV": 39, "1.25 eV": 26, "1.5 eV": 19, "2 eV": 22, "3 eV": 13, "5 eV": 5.1}, "colour_CIELAB": {"L*": 79, "a*": -3, "b*": 2, "C*": 4}, "sunlight_absorbed_by_an_opaque_piece_percent": 47, "daylight_through_a_10_nm_film_percent": 21, "width_of_hyperbolic_range_eV": 0.1, "absorption_of_a_small_sphere_in_water_um2_per_um3": {"400 to 700 nm": 15, "700 to 1350 nm": 5.4}, "mean_interband_ε2_from_800_to_2500_nm": 22}, "structure": {"cell": {"a": 4.899, "c": 12.259}, "sites": [["Ba", "2a", 0, 0, 0], ["Hg", "2a", 0, 0, 0.3849], ["Hg", "4b", 0, 0.5, 0.2646], ["Sb", "2a", 0, 0, 0.6133]], "relaxed_in": "r²SCAN+rVV10", "starting_structure": "a calculated one from the Alexandria database"}, "ground_state": {"method": "r²SCAN+rVV10", "program": "dft", "energy_above_hull_meV_per_atom": 0, "magnetic_order": "none"}, "notes_on_the_results": {"notes": ["The free electrons' plasma energy is 3.50 eV (3.8 across c and 2.8 along c). The plasmon is given for light polarised across c, where the crystal conducts best. That polarisation's ε₁ first rises through zero at 0.68 eV, but with an ε₂ of 9.8 that is too damped to count as a plasmon. The lowest zero that is sharp, or has little loss, is the plasmon at 9.50 eV. By axis, the lowest plasmons are: none under 8 eV (a zero at 0.68 eV is too damped) across c and 7.76 eV (a zero at 0.40 eV is too damped) along c.", "Up to 8 eV, the mean ε₂ of the transitions between bands has a local peak of 45 at 1.1 eV. For light polarised across c, the ε₂ of the transitions between bands is already over 1 at 0.3 eV, the lowest energy that is looked at, so no onset is given. A clear window, in which it stays under 1 just above the plasmon, is looked for only where the plasmon lies under 5 eV.", "At 633 nm, by axis, ε is 8.4 + 19i across c and −1.8 + 26i along c. Depending on the polarisation, it reflects 49% across c and 59% along c, a contrast of 10 points.", "The absorption of a small sphere of it in water has no strong, clear peak between 0.5 and 5 eV, but rises to 103 μm² per μm³ by 5 eV. The sphere's plasmon needs ε₁ near −3.5 and a small ε₂.", "From 0.49 eV to 0.59 eV the crystal is hyperbolic: ε₁ is negative for one polarisation and positive for another, and in both larger in size than ε₂. The loss matters least at 0.56 eV, where ε is −16 + 12i across c and 24 + 18i along c. Its lower end is set by the positive ε₁, and just beyond it ε is 16 + 16i along c. Its upper end is set by the negative ε₁, and just beyond it ε is −9.7 + 11i across c.", "The remaining notes are on the crystal's structure and ground state.", "The crystal's relaxation began in space group Imm2 with 5 atoms in the primitive cell, and ended within 0.03 Å of the higher symmetry of space group I4mm."]}, "run_times": {"this_property": ["r²SCAN+rVV10 single point with independent-particle optics (5 atoms, 400 k-points, 200-point k-mesh for the optics, 89 bands, k·p interpolation between the k-points): 75 s on 4 vCPUs (Intel Xeon)."]}}